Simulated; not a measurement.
{"formula": "Ag2MgF4", "space_group": "Cmmm", "property": "relaxed structure and formation energy", "method": {"name": "r²SCAN", "program": "dft", "known_error": "On oxides and halides in our tests, it missed measured formation enthalpies by 0.07 eV per atom and volumes by 1% on average. Its competing phases and elements may have used any of our builds. Put on one zero, their energies agreed within 0.13 meV per atom in nine of ten, but about one magnetic run in fifty ended in another state."}, "notes": ["A learned potential took the relaxation's first steps, and DFT finished it. No distortion of lower symmetry was looked for, except any that an order of spins or orbitals brings, so the crystal may be unstable against one.", "The hull is built from a list of measured and predicted phases of these elements, in the same method. Most of those were relaxed by a learned potential and then loosely by DFT, which in a few left the potential's cell as it was.", "In our tests the cohesive energies of 22 transition metals missed by 0.4 eV per atom on average, and a compound carries its elements' errors in proportion.", "A label such as F1 counts that element's sites, in the structure's order.", "The formation energy is relative to fcc Ag, hcp Mg and F₂ molecules.", "r²SCAN puts Cu's and Ag's filled d levels too high, so such a compound's gap is typically 1 to 2 eV too narrow, and can close."], "caution": "Some of these results are doubtful; see the notes after them.", "structure": {"cell": {"a": 5.243, "b": 11.426, "c": 3.048}, "sites": [["Ag", "4i", 0, 0.173, 0], ["Mg", "2c", 0.5, 0, 0.5], ["F", "4g", 0.2537, 0, 0], ["F", "4j", 0, 0.3293, 0.5]], "relaxed_in": "r²SCAN", "before_relaxation": {"source": "a calculated one from the Alexandria database", "space_group": "Cmmm", "cell": {"a": 5.402, "b": 11.509, "c": 3.132}, "sites": [["Ag", "4i", 0, 0.1722, 0], ["Mg", "2c", 0.5, 0, 0.5], ["F", "4g", 0.2569, 0, 0], ["F", "4j", 0, 0.3288, 0.5]]}}, "values": {"formation_energy_eV_per_atom": -2.273, "energy_above_hull_meV_per_atom": 41, "cohesive_energy_eV_per_atom": 3.84, "band_gap_eV": 1.82, "gap_is_direct": false, "least_direct_gap_eV": 2.01, "density_g_per_cm3": 5.75, "volume_Å3_per_atom": 13.04, "magnetic_order": "none", "dimensions_of_bonding": 3, "is_polar": false, "nearest_neighbours_Å": {"Mg–F": 1.95, "Ag–F": 2.35}, "neighbours": {"Ag": "4 F (2 at 2.35 and 2 at 2.38 Å) and 4 Ag (2 at 3.05 and 2 at 3.16 Å)", "Mg": "6 F (2 at 1.95 and 4 at 2.00 Å) [MgF₆ octahedron, angles 81 to 99°]", "F1": "2 Mg at 2.00 Å (99° apart) and 2 Ag at 2.38 Å", "F2": "1 Mg at 1.95 Å and 2 Ag at 2.35 Å"}, "shortest_distances_of_other_pairs_Å": {"Mg–Mg": 3.05, "Ag–Mg": 3.62}, "lowest_mixture_of_other_formulas": [{"formula": "AgMgF3", "space_group": "R-3c", "share_of_atoms": 0.714, "formation_energy_eV_per_atom": -2.775, "structure_is_from": "the Materials Project"}, {"formula": "AgF", "space_group": "P6_3/mmc", "share_of_atoms": 0.286, "formation_energy_eV_per_atom": -1.159, "structure_is_from": "our own calculations"}], "energy_above_that_mixture_meV_per_atom": 41}, "notes_on_the_results": {"notes": ["In a separate calculation of its elastic constants at 0 K, a strain lowered the structure's energy, so it came out mechanically unstable. These values are for it undistorted.", "Through its 4 F, Ag shares an edge with 1 Ag, and corners with 2 Ag (Ag–F–Ag 81°) and 6 Mg. Through its 6 F, Mg shares edges with 2 Mg, and corners with 12 Ag.", "The AgF in the mixture lies 20 meV per atom below a measured form, which is in space group Fm-3m (COD 9008598).", "Another structure of this formula, one from Alexandria in space group I4/mmm, lies 3 meV per atom below the crystal, which counts as a tie, and has nearly the same volume.", "No moments survive from a start with parallel spins.", "The band gap is indirect, from the zone-boundary point k = (0, 1, 0.5) to Γ. The least direct gap lies at Γ. Here k is in the reciprocal axes of the conventional cell."]}, "run_times": {"relaxation_and_ground_state": ["The learned potential PET-MAD, first guess at the structure, which DFT may not use (7 atoms): 12 s on 4 vCPUs (AMD EPYC).", "r²SCAN single point, 2 runs (7 atoms): 7 s (96 k-points, spin-polarised) and 8 s (384 k-points) on 4 vCPUs (AMD EPYC).", "r²SCAN relaxation (7 atoms, 96 k-points, 6 steps): 8 s on 4 vCPUs (AMD EPYC).", "r²SCAN single point with band energies, 2 runs (7 atoms, 96 k-points): 5 s (bands at 29 k-points) and 8 s (bands at 128 k-points) on 4 vCPUs (AMD EPYC).", "Together these used 3.2 vCPU-minutes."]}}